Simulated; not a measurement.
{"formula": "CoMnTe2", "space_group": "P-4m2", "property": "band gap", "method": {"name": "HSE06, without phonons or spin–orbit coupling", "program": "dft", "known_error": "In our tests on 44 magnetic insulators of 3d metals, HSE06 missed the measured gap, mostly an edge of absorption, by 0.7 eV on average, and was usually too wide."}, "notes": ["Whether the gap is direct is judged in the zone of the magnetic cell, which is twice as large as the crystal's primitive cell and folds its bands.", "Spin–orbit coupling, which is left out, may narrow or close this gap.", "In our tests on 257 tellurides, it took 0.2 eV off the gap in the median, and up to 0.6.", "HSE06 can open a false gap in a magnetic chalcogenide, pnictide or intermetallic compound of V, Cr, Fe, Co or Ni that is really a metal, or make a real gap far too wide: in one of our tests three times the measured one.", "HSE06 with spin–orbit coupling isn't set up here for magnets.", "The remaining notes are on the crystal's structure and ground state.", "r²SCAN+rVV10 can give a metal moments that are too large, or that the real one lacks, and can choose the wrong order.", "r²SCAN puts the magnetic metals Cr, Fe and Co too low in energy beside many of their compounds, so this crystal's energy above the hull may be too high."], "caution": "The crystal's structure or ground state is in some doubt; see the notes after the results.", "structure": {"cell": {"a": 4.018, "c": 6.288}, "sites": [["Co", "1a", 0, 0, 0], ["Mn", "1b", 0.5, 0.5, 0], ["Te", "2g", 0, 0.5, 0.2718]], "relaxed_in": "r²SCAN+rVV10", "starting_structure": "a calculated one from the Alexandria database"}, "values": {"band_gap_eV": 0.26, "gap_type": "indirect", "least_direct_gap_eV": 0.85, "band_gap_with_spin_orbit_eV": null}, "ground_state": {"method": "r²SCAN+rVV10", "program": "dft", "energy_above_hull_meV_per_atom": 117, "band_gap_eV": 0.0, "band_gap_with_spin_orbit_eV": 0.0, "magnetic_order": "antiferromagnetic"}, "notes_on_the_results": {"notes": ["The remaining notes are on the crystal's structure and ground state.", "In its magnetic order, a distortion strains the crystal by up to 2.5% and shifts atoms by up to 0.08 Å, which is averaged out in the structure that is given."]}, "run_times": {"this_property": ["HSE06 single point with band energies, 4 runs (8 atoms, 80 k-points, spin-polarised): from 69 s (bands at 9 k-points) to 83 s (bands at 5 k-points) on 16 vCPUs (AMD EPYC), summing to 5.1 min.", "PBEsol+U single point, 2 runs (8 atoms, 18 k-points, spin-polarised): 8 to 10 s each on 4 vCPUs (AMD EPYC).", "PBEsol+U search for the lowest filling of the orbitals (8 atoms, 18 k-points, spin-polarised, light settings): 25 s on 4 vCPUs (AMD EPYC).", "Together these used 84 vCPU-minutes."]}}